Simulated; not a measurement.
{"material": "GaN/Al₀.₃₇₅Ga₀.₆₂₅N on In₀.₃₁₂₅Al₀.₆₈₇₅N(10−10)", "family": "junctions of wurtzite nitrides and oxides", "design": {"substrate": "In0.3125Al0.6875N", "face": "10-10", "first": "GaN", "second": "Al0.375Ga0.625N"}, "junction": "GaN/Al₀.₃₇₅Ga₀.₆₂₅N on In₀.₃₁₂₅Al₀.₆₈₇₅N(10−10)", "substrate": "In0.3125Al0.6875N", "face": "10-10", "method": "VASP. Each layer is strained to the substrate's lattice and relaxed in r²SCAN+rVV10. Its band edges are HSE06's, plus the shift that spin–orbit coupling gives the valence edge in r²SCAN. A superlattice of the two, relaxed in r²SCAN, lines them up. An alloy's conduction edge is the centre of its lowest unfolded valley.", "check_against_measurements": {"summary": "Against ten measured wurtzite junctions, all with GaN or ZnO as one side, changes in the barrier for holes were worse than predicting none. That comes from ScAlN on GaN, which missed a second-hand value (Jin et al., 2020, as quoted by Lonergan et al., 2026) by 0.79 eV. Our DFT code gives the same barrier within 0.01, and the cause is unchecked. Scandium was left out of these rules after that was seen. The other nine missed by 0.07 on average, where their measured barriers average only 0.11 and none is over 0.25, so they miss the bar too. Of four barriers for electrons, two came out at about half the measured value, and one at over twice it. Larger barriers are unchecked, and the gaps weren't scored.", "properties": {"barrier for electrons": {"bar": "missed, with only four measured junctions against the six needed, which were 0.18 eV off on barriers that average 0.33", "least_change_taken_as_resolved": "0.35 eV"}, "barrier for holes": {"bar": "missed, with an error in a change of 0.25 eV, or 0.09 without one junction with scandium, where predicting no change has 0.17 and the bar is half of that", "least_change_taken_as_resolved": "0.35 eV"}}, "failed": {"barrier for holes, counting one junction with scandium, which was then left out of the family": "an error in a change of 0.25 eV, against a bar of 0.09 and 0.17 for predicting no change"}}, "limits": "The atoms are at rest and the interfaces abrupt. Each layer is taken as coherent and uniform, whether or not it could be grown so. This method's gaps are mostly too small, by up to about 0.3 eV in cubic III–V compounds, 0.5 in cubic II–VI ones and 0.9 in ZnO, so it can close a narrow gap that is really open. An alloy's small cell can split its top valence bands without any strain, which lifts its valence edge. The small cell also mixes the valleys, so the conduction edge can lie 0.3 eV above the cell's lowest level, and is then uncertain by about 0.1.", "definition": "A barrier is the step in energy that a carrier meets in passing from the first layer into the second, as the mean of the superlattice's two interfaces. For electrons it is the second layer's conduction edge less the first's, and for holes the first layer's valence edge less the second's.", "barriers_eV": {"HSE06": {"electrons": 0.365, "holes": 0.215}, "HSE06 with spin–orbit coupling": {"electrons": 0.365, "holes": 0.215}}, "alignment_as_calculated": "of type I, with both carriers in the first layer, though its smaller barrier is near enough to zero for the method's error to change the type", "first_layer": {"material": "GaN", "cell": "four atoms", "unstrained_a_by_Vegards_law_A": 3.182, "mean_strain_in_plane_percent": 1.11, "strain_along_growth_axis_percent": -0.8, "mean_tensile_stress_in_plane_GPa": 4.2, "mean_bond_lengths_A": {"Ga–N": 1.956}, "band_gap_eV": {"HSE06": 3.042, "HSE06 with spin–orbit coupling": 3.043}, "HSE06_valleys_above_conduction_edge_eV": {"Γ": [-0.0], "U": [2.29, 2.16, 2.29], "M": [3.36, 2.89, 3.36], "K": [3.23]}, "r2SCAN_splitting_of_top_two_valence_bands_eV": 0.104, "structure_before_relaxing": {"cell_A": [[5.202, 0.0, 0.0], [0.0, 3.24, 0.0], [0.0, -1.62, 2.737]], "symbols": ["Ga", "N", "Ga", "N"], "positions_A": [[1.3, 0.0, 1.825], [3.251, 0.0, 1.825], [3.902, 1.62, 0.912], [0.65, 1.62, 0.912]]}, "structure_after_relaxing": {"cell_A": [[5.202, 0.0, 0.0], [0.0, 3.24, 0.0], [0.0, -1.62, 2.734]], "symbols": ["Ga", "N", "Ga", "N"], "positions_A": [[1.296, 0.0, 1.818], [3.256, 0.0, 1.808], [3.897, 1.62, 0.915], [0.655, 1.62, 0.926]]}}, "second_layer": {"material": "Al0.375Ga0.625N", "cell": "one special quasirandom structure of 32 atoms", "unstrained_a_by_Vegards_law_A": 3.152, "mean_strain_in_plane_percent": 2.38, "strain_along_growth_axis_percent": -1.51, "mean_tensile_stress_in_plane_GPa": 9.0, "mean_bond_lengths_A": {"Al–N": 1.915, "Ga–N": 1.965}, "band_gap_eV": {"HSE06": 3.622, "HSE06 with spin–orbit coupling": 3.623}, "HSE06_valleys_above_conduction_edge_eV": {"Γ": [0.0], "U": [1.82, 1.67, 1.83], "M": [2.97, 2.3, 2.98], "K": [2.45]}, "r2SCAN_splitting_of_top_two_valence_bands_by_strain_and_the_cells_low_symmetry_eV": 0.202, "structure_before_relaxing": {"cell_A": [[10.404, 0.0, 0.0], [0.0, 6.48, 0.0], [0.0, -3.24, 5.383]], "symbols": ["Al", "N", "Ga", "N", "Ga", "N", "Al", "N", "Ga", "N", "Ga", "N", "Ga", "N", "Ga", "N", "Ga", "N", "Al", "N", "Ga", "N", "Ga", "N", "Ga", "N", "Al", "N", "Al", "N", "Al", "N"], "positions_A": [[1.3, 0.0, 1.794], [3.251, 0.0, 1.794], [3.902, 1.62, 0.897], [0.65, 1.62, 0.897], [1.3, -1.62, 4.486], [3.251, -1.62, 4.486], [3.902, 0.0, 3.589], [0.65, 0.0, 3.589], [1.3, 3.24, 1.794], [3.251, 3.24, 1.794], [3.902, 4.86, 0.897], [0.65, 4.86, 0.897], [1.3, 1.62, 4.486], [3.251, 1.62, 4.486], [3.902, 3.24, 3.589], [0.65, 3.24, 3.589], [6.502, 0.0, 1.794], [8.453, 0.0, 1.794], [9.104, 1.62, 0.897], [5.852, 1.62, 0.897], [6.502, -1.62, 4.486], [8.453, -1.62, 4.486], [9.104, 0.0, 3.589], [5.852, 0.0, 3.589], [6.502, 3.24, 1.794], [8.453, 3.24, 1.794], [9.104, 4.86, 0.897], [5.852, 4.86, 0.897], [6.502, 1.62, 4.486], [8.453, 1.62, 4.486], [9.104, 3.24, 3.589], [5.852, 3.24, 3.589]]}, "structure_after_relaxing": {"cell_A": [[10.404, 0.0, 0.0], [0.0, 6.48, 0.0], [0.0, -3.24, 5.377]], "symbols": ["Al", "N", "Ga", "N", "Ga", "N", "Al", "N", "Ga", "N", "Ga", "N", "Ga", "N", "Ga", "N", "Ga", "N", "Al", "N", "Ga", "N", "Ga", "N", "Ga", "N", "Al", "N", "Al", "N", "Al", "N"], "positions_A": [[1.283, -0.001, 1.786], [3.212, -0.003, 1.808], [3.889, 1.616, 0.907], [0.624, 1.58, 0.937], [1.291, -1.625, 4.475], [3.273, -1.588, 4.436], [3.895, 0.003, 3.582], [0.666, 0.002, 3.573], [1.264, 3.242, 1.785], [3.237, 3.242, 1.772], [3.899, 4.864, 0.905], [0.615, 4.9, 0.935], [1.292, 1.624, 4.478], [3.266, 1.586, 4.439], [3.91, 3.236, 3.592], [0.593, 3.237, 3.612], [6.514, 0.0, 1.788], [8.489, 0.001, 1.733], [9.108, 1.615, 0.901], [5.858, 1.622, 0.92], [6.509, -1.614, 4.469], [8.491, -1.652, 4.479], [9.103, 0.005, 3.593], [5.828, 0.038, 3.622], [6.535, 3.24, 1.784], [8.526, 3.239, 1.766], [9.097, 4.865, 0.896], [5.879, 4.859, 0.883], [6.508, 1.616, 4.475], [8.435, 1.652, 4.481], [9.085, 3.234, 3.592], [5.888, 3.204, 3.623]]}}, "superlattice_before_relaxing": {"cell_A": [[10.404, 0.0, 0.0], [0.0, 6.48, 0.0], [0.0, 0.0, 21.688]], "symbols": ["Ga", "N", "Ga", "N", "Ga", "N", "Ga", "N", "Ga", "N", "Ga", "N", "Ga", "N", "Ga", "N", "Ga", "N", "Ga", "N", "Ga", "N", "Ga", "N", "Ga", "N", "Ga", "N", "Ga", "N", "Ga", "N", "Ga", "N", "Ga", "N", "Ga", "N", "Ga", "N", "Ga", "N", "Ga", "N", "Ga", "N", "Ga", "N", "Ga", "N", "Ga", "N", "Ga", "N", "Ga", "N", "Ga", "N", "Ga", "N", "Ga", "N", "Ga", "N", "Al", "N", "Ga", "N", "Ga", "N", "Al", "N", "Ga", "N", "Ga", "N", "Ga", "N", "Ga", "N", "Ga", "N", "Al", "N", "Ga", "N", "Ga", "N", "Ga", "N", "Al", "N", "Al", "N", "Al", "N", "Al", "N", "Ga", "N", "Ga", "N", "Al", "N", "Ga", "N", "Ga", "N", "Ga", "N", "Ga", "N", "Ga", "N", "Al", "N", "Ga", "N", "Ga", "N", "Ga", "N", "Al", "N", "Al", "N", "Al", "N"], "positions_A": [[1.296, 0.0, 1.818], [3.256, -0.0, 1.808], [3.897, 1.62, 0.915], [0.655, 1.62, 0.926], [1.296, 4.86, 4.552], [3.256, 4.86, 4.541], [3.897, 6.48, 3.649], [0.655, -0.0, 3.659], [1.296, 3.24, 7.286], [3.256, 3.24, 7.275], [3.897, 4.86, 6.382], [0.655, 4.86, 6.393], [1.296, 1.62, 10.019], [3.256, 1.62, 10.009], [3.897, 3.24, 9.116], [0.655, 3.24, 9.127], [1.296, 3.24, 1.818], [3.256, 3.24, 1.808], [3.897, 4.86, 0.915], [0.655, 4.86, 0.926], [1.296, 1.62, 4.552], [3.256, 1.62, 4.541], [3.897, 3.24, 3.649], [0.655, 3.24, 3.659], [1.296, 0.0, 7.286], [3.256, 0.0, 7.275], [3.897, 1.62, 6.382], [0.655, 1.62, 6.393], [1.296, 4.86, 10.019], [3.256, 4.86, 10.009], [3.897, 6.48, 9.116], [0.655, -0.0, 9.127], [6.498, 0.0, 1.818], [8.458, -0.0, 1.808], [9.099, 1.62, 0.915], [5.857, 1.62, 0.926], [6.498, 4.86, 4.552], [8.458, 4.86, 4.541], [9.099, 6.48, 3.649], [5.857, -0.0, 3.659], [6.498, 3.24, 7.286], [8.458, 3.24, 7.275], [9.099, 4.86, 6.382], [5.857, 4.86, 6.393], [6.498, 1.62, 10.019], [8.458, 1.62, 10.009], [9.099, 3.24, 9.116], [5.857, 3.24, 9.127], [6.498, 3.24, 1.818], [8.458, 3.24, 1.808], [9.099, 4.86, 0.915], [5.857, 4.86, 0.926], [6.498, 1.62, 4.552], [8.458, 1.62, 4.541], [9.099, 3.24, 3.649], [5.857, 3.24, 3.659], [6.498, 0.0, 7.286], [8.458, 0.0, 7.275], [9.099, 1.62, 6.382], [5.857, 1.62, 6.393], [6.498, 4.86, 10.019], [8.458, 4.86, 10.009], [9.099, 6.48, 9.116], [5.857, -0.0, 9.127], [1.283, 6.479, 12.721], [3.212, 6.477, 12.743], [3.889, 1.616, 11.841], [0.624, 1.58, 11.872], [1.291, 4.855, 15.41], [3.273, 4.892, 15.37], [3.895, 0.003, 14.517], [0.666, 0.002, 14.507], [1.264, 3.242, 12.72], [3.237, 3.242, 12.707], [3.899, 4.864, 11.839], [0.615, 4.9, 11.87], [1.292, 1.624, 15.412], [3.266, 1.586, 15.374], [3.91, 3.236, 14.526], [0.593, 3.237, 14.546], [6.514, 0.0, 12.723], [8.489, 0.001, 12.668], [9.108, 1.615, 11.835], [5.858, 1.622, 11.854], [6.509, 4.866, 15.404], [8.491, 4.828, 15.413], [9.103, 0.005, 14.528], [5.828, 0.038, 14.557], [6.535, 3.24, 12.718], [8.526, 3.239, 12.7], [9.097, 4.865, 11.831], [5.879, 4.859, 11.818], [6.508, 1.616, 15.41], [8.435, 1.652, 15.416], [9.085, 3.234, 14.527], [5.888, 3.204, 14.558], [1.283, 3.239, 18.098], [3.212, 3.237, 18.12], [3.889, 4.856, 17.218], [0.624, 4.82, 17.248], [1.291, 1.615, 20.786], [3.273, 1.652, 20.747], [3.895, 3.243, 19.894], [0.666, 3.242, 19.884], [1.264, 0.002, 18.097], [3.237, 0.002, 18.083], [3.899, 1.624, 17.216], [0.615, 1.66, 17.247], [1.292, 4.864, 20.789], [3.266, 4.826, 20.75], [3.91, 6.476, 19.903], [0.593, 6.477, 19.923], [6.514, 3.24, 18.1], [8.489, 3.241, 18.045], [9.108, 4.855, 17.212], [5.858, 4.862, 17.231], [6.509, 1.626, 20.781], [8.491, 1.588, 20.79], [9.103, 3.245, 19.905], [5.828, 3.278, 19.934], [6.535, 0.0, 18.095], [8.526, 6.479, 18.077], [9.097, 1.625, 17.207], [5.879, 1.619, 17.195], [6.508, 4.856, 20.787], [8.435, 4.892, 20.793], [9.085, 6.474, 19.904], [5.888, 6.444, 19.935]]}, "superlattice_after_relaxing": {"cell_A": [[10.404, 0.0, 0.0], [0.0, 6.48, 0.0], [0.0, 0.0, 21.688]], "symbols": ["Ga", "N", "Ga", "N", "Ga", "N", "Ga", "N", "Ga", "N", "Ga", "N", "Ga", "N", "Ga", "N", "Ga", "N", "Ga", "N", "Ga", "N", "Ga", "N", "Ga", "N", "Ga", "N", "Ga", "N", "Ga", "N", "Ga", "N", "Ga", "N", "Ga", "N", "Ga", "N", "Ga", "N", "Ga", "N", "Ga", "N", "Ga", "N", "Ga", "N", "Ga", "N", "Ga", "N", "Ga", "N", "Ga", "N", "Ga", "N", "Ga", "N", "Ga", "N", "Al", "N", "Ga", "N", "Ga", "N", "Al", "N", "Ga", "N", "Ga", "N", "Ga", "N", "Ga", "N", "Ga", "N", "Al", "N", "Ga", "N", "Ga", "N", "Ga", "N", "Al", "N", "Al", "N", "Al", "N", "Al", "N", "Ga", "N", "Ga", "N", "Al", "N", "Ga", "N", "Ga", "N", "Ga", "N", "Ga", "N", "Ga", "N", "Al", "N", "Ga", "N", "Ga", "N", "Ga", "N", "Al", "N", "Al", "N", "Al", "N"], "positions_A": [[1.298, -0.003, 1.821], [3.262, -0.003, 1.802], [3.899, 1.625, 0.918], [0.662, 1.623, 0.935], [1.298, 4.859, 4.556], [3.259, 4.86, 4.542], [3.9, 6.479, 3.647], [0.66, -0.001, 3.663], [1.299, 3.24, 7.292], [3.261, 3.24, 7.275], [3.9, 4.86, 6.381], [0.659, 4.858, 6.396], [1.29, 1.613, 10.022], [3.254, 1.616, 9.999], [3.899, 3.24, 9.116], [0.66, 3.24, 9.134], [1.298, 3.242, 1.826], [3.261, 3.243, 1.815], [3.91, 4.855, 0.913], [0.653, 4.857, 0.932], [1.298, 1.62, 4.555], [3.26, 1.619, 4.541], [3.901, 3.241, 3.652], [0.658, 3.24, 3.664], [1.299, -0.0, 7.285], [3.261, -0.0, 7.271], [3.9, 1.62, 6.381], [0.659, 1.621, 6.396], [1.291, 4.866, 10.024], [3.255, 4.863, 10.002], [3.901, 6.479, 9.109], [0.657, -0.001, 9.12], [6.501, -0.006, 1.815], [8.462, 0.0, 1.811], [9.101, 1.617, 0.909], [5.861, 1.621, 0.938], [6.502, 4.86, 4.553], [8.463, 4.859, 4.548], [9.102, 6.48, 3.652], [5.861, -0.003, 3.656], [6.502, 3.24, 7.284], [8.463, 3.24, 7.291], [9.102, 4.859, 6.392], [5.861, 4.86, 6.392], [6.511, 1.62, 10.01], [8.478, 1.622, 10.055], [9.101, 3.24, 9.135], [5.864, 3.241, 9.124], [6.501, 3.245, 1.817], [8.463, 3.241, 1.802], [9.092, 4.864, 0.901], [5.88, 4.859, 0.888], [6.501, 1.619, 4.548], [8.462, 1.62, 4.547], [9.101, 3.24, 3.648], [5.862, 3.243, 3.657], [6.502, -0.001, 7.283], [8.462, -0.0, 7.29], [9.102, 1.62, 6.392], [5.862, 1.62, 6.39], [6.51, 4.86, 10.018], [8.478, 4.858, 10.057], [9.1, 6.479, 9.135], [5.866, -0.001, 9.123], [1.281, 6.481, 12.719], [3.206, 6.481, 12.749], [3.886, 1.611, 11.837], [0.618, 1.576, 11.862], [1.289, 4.856, 15.405], [3.271, 4.892, 15.369], [3.891, 0.004, 14.518], [0.662, 0.002, 14.504], [1.26, 3.238, 12.712], [3.231, 3.239, 12.7], [3.887, 4.869, 11.842], [0.618, 4.903, 11.864], [1.29, 1.624, 15.409], [3.263, 1.587, 15.375], [3.906, 3.236, 14.522], [0.59, 3.237, 14.541], [6.511, 0.006, 12.725], [8.486, 0.001, 12.665], [9.106, 1.618, 11.839], [5.855, 1.621, 11.841], [6.504, 4.866, 15.402], [8.486, 4.829, 15.408], [9.098, 0.006, 14.526], [5.824, 0.041, 14.56], [6.532, 3.234, 12.719], [8.523, 3.238, 12.706], [9.105, 4.862, 11.843], [5.857, 4.859, 11.855], [6.503, 1.616, 15.414], [8.43, 1.652, 15.412], [9.081, 3.234, 14.528], [5.884, 3.201, 14.559], [1.278, 3.239, 18.094], [3.207, 3.238, 18.121], [3.884, 4.856, 17.219], [0.62, 4.821, 17.245], [1.296, 1.621, 20.784], [3.276, 1.656, 20.756], [3.892, 3.243, 19.894], [0.661, 3.242, 19.878], [1.258, 0.002, 18.097], [3.231, 0.002, 18.088], [3.895, 1.624, 17.218], [0.61, 1.66, 17.244], [1.298, 4.858, 20.785], [3.268, 4.823, 20.757], [3.905, 6.477, 19.91], [0.591, 6.477, 19.931], [6.51, 3.241, 18.101], [8.485, 3.242, 18.03], [9.105, 4.856, 17.203], [5.854, 4.863, 17.232], [6.496, 1.626, 20.788], [8.47, 1.587, 20.743], [9.099, 3.246, 19.887], [5.82, 3.278, 19.935], [6.532, 0.0, 18.098], [8.524, 6.479, 18.064], [9.093, 1.625, 17.199], [5.875, 1.619, 17.198], [6.494, 4.856, 20.788], [8.414, 4.894, 20.743], [9.083, 6.474, 19.886], [5.879, 6.445, 19.938]]}, "run_times": ["r²SCAN+rVV10 relaxation of a strained layer in VASP, 2 runs (4 to 32 atoms): 114 to 1,107 s each on 16 vCPUs (Intel Xeon).", "r²SCAN and HSE06 levels of a strained layer in VASP, 2 runs (4 to 32 atoms): 553 to 2,314 s each on 16 vCPUs (AMD EPYC).", "r²SCAN levels of a strained layer, without and with spin–orbit coupling, in VASP, 2 runs (4 to 32 atoms): 77 to 1,015 s each on 16 vCPUs (AMD EPYC).", "r²SCAN relaxation of the superlattice in VASP (128 atoms): 986 s on 60 vCPUs (Intel Xeon)."]}